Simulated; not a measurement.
{"formula": "Sr2Rh4AuSn3", "space_group": "P-4m2", "property": "Mössbauer parameters", "of": {"nucleus": "119Sn"}, "method": {"name": "r²SCAN", "program": "dft", "known_error": "In our tests its isomer shifts missed 27 measured ones by 0.12 mm/s on average, and its splittings were typically a quarter off, and too large for tin(II)."}, "notes": ["The parameters are for atoms at rest. Velocities are for the γ ray of 23.87 keV. The splitting has the sign of eQVzz, for the excited level's tabulated quadrupole moment Q of −132 mb (Stone, IAEA, INDC(NDS)-0833, 2021). A site's number counts its element's sites in the structure's order.", "The isomer shift is against CaSnO₃ or SnO₂, from the density at the nucleus by a straight line that is fitted to the measured shifts of 27 sites. How well it ranks similar crystals hasn't been tested.", "Spin–orbit coupling is left out, which can move the gradients at and beside Au and Sn. In our tests it moved some heavy elements' by next to nothing, and Bi's in Bi₂Se₃ by over half."], "values": {"sites": {"Sn1": {"isomer_shift_mm_per_s": 1.91, "quadrupole_splitting_mm_per_s": 0.67, "Vzz_1e21_V_per_m2": -8.09, "asymmetry": 0, "Vzz_axis": "along c"}, "Sn2": {"isomer_shift_mm_per_s": 1.7, "quadrupole_splitting_mm_per_s": 0.77, "Vzz_1e21_V_per_m2": -9.3, "asymmetry": 0.05, "Vzz_axis": "along c (towards a neighbouring Rh)"}}, "mean_isomer_shift_mm_per_s": 1.77}, "structure": {"cell": {"a": 4.481, "c": 10.846}, "sites": [["Sr", "2g", 0, 0.5, 0.2528], ["Rh", "1a", 0, 0, 0], ["Rh", "1b", 0.5, 0.5, 0], ["Rh", "2g", 0, 0.5, 0.635], ["Au", "1c", 0.5, 0.5, 0.5], ["Sn", "1d", 0, 0, 0.5], ["Sn", "2g", 0, 0.5, 0.8747]], "relaxed_in": "r²SCAN", "starting_structure": "a calculated one from the Alexandria database"}, "ground_state": {"method": "r²SCAN", "program": "dft", "energy_above_hull_meV_per_atom": 59, "magnetic_order": "none"}, "notes_on_the_results": {"notes": ["By Löwdin's projections, Sn1's valence shell holds 1.39 s and 2.66 p electrons, of which the p orbital along the axis of Vzz holds 0.93 electrons, and the two across it 0.87 each on average; Sn2's valence shell holds 1.30 s and 2.74 p electrons, of which the p orbital along the axis of Vzz holds 0.96 electrons, and the two across it 0.89 each on average. These counts move charge from anions to cations, so they compare only between sites with like neighbours, and to about 0.03 electron. In our tests an imbalance of under 0.2 electron followed the gradient poorly. In a few test crystals an s electron was worth about +3.6 mm/s of shift, and a p electron −0.4."]}, "run_times": {"this_property": ["r²SCAN single point with electric field gradients (10 atoms, 1,800 k-points): 34 s on 16 vCPUs (AMD EPYC).", "r²SCAN single point with electric field gradients (10 atoms, 784 k-points): 51 s on 4 vCPUs (AMD EPYC).", "r²SCAN single point (10 atoms, 384 k-points): 42 s on 4 vCPUs (AMD EPYC).", "Together these used 15 vCPU-minutes."]}}